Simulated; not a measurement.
{"formula": "RbI", "space_group": "Fm-3m", "property": "relaxed structure and ground state", "method": {"name": "r²SCAN0", "program": "dft", "in_general": "The crystal is relaxed with density functional theory in a plane-wave PAW code, using r²SCAN0, a hybrid of r²SCAN with a quarter of exact exchange, with spin. DFT starts from a learned potential's guess (PET-MAD or PET-OMat) where that lies near the starting structure, and from the starting structure too where the guess goes far. A few collinear magnetic orders are tried wherever a moment survives, and the relaxation keeps the starting symmetry unless such an order lowers it. All this is at 0 K, for perfectly ordered crystals, without zero-point energy, spin–orbit coupling, a Hubbard U or long-range dispersion forces. Here r²SCAN relaxes each crystal first and searches its magnetic orders. r²SCAN0 then relaxes it again on a coarser k-mesh, and its energy is corrected to the usual mesh by the change that r²SCAN shows between the two. In HSE06, where we tested it, that leaves an error of about 2 meV per atom in an insulator, and up to 20 in a metal. Where both functionals give a crystal no moments and a gap of over 0.15 eV, and r²SCAN shows that the coarser mesh displaces its structure, that is corrected in the same way.", "caveats": ["Spin–orbit coupling, which is left out, may narrow this gap. In our tests on 207 iodides, pooled over methods from PBE and r²SCAN to hybrids and G₀W₀, it took 0.2 eV off the gap in the median, and up to 0.5."]}, "values": {"volume_Å3_per_atom": 50.35, "density_g_per_cm3": 3.5, "formation_energy_eV_per_atom": -1.795, "band_gap_eV": 5.84, "least_direct_gap_eV": 5.84, "magnetic_order": "none"}, "structure": {"cell": {"a": 7.385}, "sites": [["Rb", "4a", 0, 0, 0], ["I", "4b", 0.5, 0.5, 0.5]], "relaxed_in": "r²SCAN0", "starting_structure": "a measured one from the Crystallography Open Database", "before_relaxation": {"space_group": "Fm-3m", "cell": {"a": 7.329}, "sites": [["Rb", "4a", 0, 0, 0], ["I", "4b", 0.5, 0.5, 0.5]]}}, "measured": ["Measured at an unlisted temperature: a = 7.342 Å (Wyckoff, Crystal Structures, volume 1, 1963; COD 9008710). The relaxed volume is 1.8% larger.", "The calculation began from the structure of COD 9009738 (the Crystallography Open Database).", "That cell is probably in kX units, and so 0.2% too short, which makes its volume 0.6% too small."], "notes_on_the_results": {"notes": ["Relaxed RbI: space group Fm-3m, 2 atoms in the primitive cell, 50.35 Å³ per atom, 3.50 g/cm³", "Neighbours: Rb has 6 I at 3.69 Å [RbI₆ octahedron]. I has 6 Rb at 3.69 Å.", "Formation energy: −1.795 eV per atom, from bcc Rb (space group Im-3m) and solid I₂ (space group Cmce).", "Magnetism: no moments.", "r²SCAN had relaxed the crystal to 50.66 Å³ per atom.", "Band gap (r²SCAN0): 5.84 eV, direct, at Γ. Spin–orbit coupling, which is left out, may narrow this gap. In our tests on 207 iodides, pooled over methods from PBE and r²SCAN to hybrids and G₀W₀, it took 0.2 eV off the gap in the median, and up to 0.5. On this structure r²SCAN's gap is 4.46 eV, and direct."]}, "run_times": {"this_calculation": ["r²SCAN single point, 3 runs (2 atoms): from 1 s (3×3×3 k-mesh) to 8 s (5×5×5 k-mesh, spin-polarised) on 4 vCPUs (Intel Xeon), summing to 13 s.", "r²SCAN relaxation, 2 runs (2 atoms): 7 s (7×7×7 k-mesh, 2 steps) and 11 s (5×5×5 k-mesh, 4 steps) on 4 vCPUs (Intel Xeon).", "r²SCAN0 relaxation (2 atoms, 3×3×3 k-mesh, 4 steps): 29 s on 16 vCPUs (Intel Xeon).", "r²SCAN single point with band energies, 2 runs (2 atoms, 5×5×5 k-mesh): 5 s (bands at 2 k-points) and 7 s (bands at 29 k-points) on 4 vCPUs (Intel Xeon).", "r²SCAN0 single point (2 atoms, 4×4×4 k-mesh): 9 s on 16 vCPUs (Intel Xeon).", "Together these used 13 vCPU-minutes."]}}